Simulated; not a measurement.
{"step": "CH2C* → CHC* + H*", "face": "C54-TiSi₂(131)", "about": "Part of a network of reactions for the thermal atomic layer deposition of TiSi2 on itself. The slab was cut from the crystal at rev-vdW-DF2's lattice (a = 4.805, b = 8.267, c = 8.541 Å), and is 7.5 Å thick, with its lowest 50% of atoms held and Si and Ti outermost. In rev-vdW-DF2 its surface energy is 10% above that of the lowest face that was tried, (111), at chemical potentials midway between those of the film's equilibria with its two neighbouring solids. In rev-vdW-DF2's tests of this slab with Cl, CO and an adatom, a finer k-mesh than the energies' moved an energy of adsorption by up to 0.01 eV (0.8%), a wider cell (where the site was the same) by 0.008 eV (0.5%), and more held layers by 0.01 eV (0.7%), where the percentages are of those energies' mean size. By rev-vdW-DF2's static energies this ending would take up more Si even at the film's Si-poor limit, so a lone fragment here binds to a face that would probably be partly covered. The film is taken to be this form of the crystal, though it may grow in another, or be amorphous.", "method": "Plane-wave PAW DFT in our DFT code. rev-vdW-DF2 made the structures and vibrations, from starts that learned potentials proposed, and r²SCAN+rVV10, optB88-vdW and RPBE are single points on those structures. optB88-vdW is close kin to rev-vdW-DF2, so their agreement shows little, and RPBE has no dispersion, so it binds large fragments too weakly. A star marks what is adsorbed. Each fragment is alone in its cell on a clean face, where a film that grows is crowded and rough. Energies are electronic, with no zero-point energy unless they say so. The slab is Ti24Si48, with its lowest 36 atoms held, in a cell of 1.11 nm² by 22.5 Å, with a dipole correction. Its k-mesh is 2×2 shifted for structures and 3×3 shifted for energies, which are extrapolated from a Gaussian smearing of 0.2 eV. Each energy had a search for lower electronic states. rev-vdW-DF2's also tested for a magnet, and the other methods have spin only where it found one. Wavenumbers are with the slab held still, so by the reduced mass the stretch of a bond to one of its atoms is too low, by up to about half where that atom is much the lighter. Reactants and products are each at their lowest found, and apart, from runs that aren't among those timed here. Atoms count as bonded within 1.22 times the sum of their covalent radii plus 0.1 Å, and hollows of different stacking aren't told apart.", "search": "The learned potential PET-MAD began 18 scans and 40 guesses with the bonds half made, and refined the lowest, which it also tried at 24 other places. Another learned potential climbed from 32 copies of the lowest tops. DFT tried 4 of the lowest paths, and a lower one may exist. Moves between sites and conformers are taken to be faster than the step. One calculator jumped between all these structures, which is the likely cause of any warning on its trajectory's energy.", "known_errors": ["Against 15 barriers of small molecules on Ru, Rh, Ir and NiAl, derived from measurements (three are those of functionals that match molecular beams, one of them RPBE), the mean absolute error was 0.41 eV (46% of the mean size) in rev-vdW-DF2, 0.50 (55%) in r²SCAN+rVV10, 0.35 (39%) in optB88-vdW and 0.16 (18%) in RPBE. On average rev-vdW-DF2 put the 7 from the gas 0.56 eV (77%) too low, the 5 splittings on the surface 0.29 eV (31%) too low and the 3 recombinations 0.28 eV (22%) too high. In rev-vdW-DF2, 29 differences between them of over 0.2 eV (0.87 on average) were 58% off, and 86% had the right sign. So rev-vdW-DF2 missed our pass mark (0.2 eV and 25%, with differences under 50% off and 85% right in sign). RPBE met it. Trends between faces are barely tested. No measured case had a halogen, a precursor or a large ligand, or was on Mo or a silicide.", "A random 162 steps were searched again on PET-MAD alone, about three times as hard and from another seed. In rev-vdW-DF2 its top was over 0.1 eV lower (about 14% of a typical barrier) in 24, and that much higher in 11. Only 10 of the lower ones were converged saddles that lead to the products, and those were at most 0.5 eV lower.", "As a test of the program alone, VASP made r²SCAN+rVV10 single points on the same structures for 1099 steps of smaller fragments without spin. Its barriers differed from our DFT code's by a mean 0.004 eV (0.6% of their mean size), and by at most 0.03."], "outcome": "The top is a saddle that was converged on DFT's forces, with a negative curvature along its mode. DFT relaxations from its two sides gave the structures before and after it. Those could stop at 0.05 eV/Å, so either may be a shelf and no true minimum.", "top_above_the_reactants_eV": {"rev-vdW-DF2": 1.07, "r²SCAN+rVV10": 1.12, "optB88-vdW": 1.13, "RPBE": 1.2, "range": "0.13 eV, 12% of their mean size (0.06 eV without RPBE)"}, "reaction_energy_eV": {"rev-vdW-DF2": 0.49, "r²SCAN+rVV10": 0.53, "optB88-vdW": 0.55, "RPBE": 0.68, "range": "0.19 eV, 34% of their mean size (0.06 eV without RPBE)", "signs": "agree"}, "rates": {"about": "By transition-state theory, at kT/h over the highest in free energy of the top and the two sides, with no tunnelling, diffusion or count of equivalent paths. Where two fragments meet, a constant is per site, and is to be multiplied by both coverages. The adsorbate's atoms vibrate harmonically on a rigid slab, with imaginary modes and those under 50 cm⁻¹ raised to that, which understates the entropy of what is loosely bound.", "°C": [200, 300, 400], "forward": {"rev-vdW-DF2_zero_point_change_to_the_top_eV": -0.18, "rev-vdW-DF2_prefactor_over_the_top_at_300_°C_per_s": "1.3e+13", "log10_rate_constant_per_s": {"rev-vdW-DF2": [3.5, 5.3, 6.5], "r²SCAN+rVV10": [3.0, 4.9, 6.2], "optB88-vdW": [2.9, 4.8, 6.1], "RPBE": [2.2, 4.1, 5.6], "range": [1.3, 1.2, 0.9], "range_without_RPBE": [0.6, 0.5, 0.4]}}, "backward": {"rev-vdW-DF2_zero_point_change_to_the_top_eV": 0.0, "rev-vdW-DF2_prefactor_over_the_top_at_300_°C_per_s": "1.2e+13", "log10_rate_constant_per_s": {"rev-vdW-DF2": [6.8, 7.9, 8.7], "r²SCAN+rVV10": [6.7, 7.9, 8.7], "optB88-vdW": [6.8, 7.9, 8.7], "RPBE": [7.4, 8.5, 9.2], "range": [0.7, 0.6, 0.5], "range_without_RPBE": [0.1, 0.0, 0.0]}}}, "in_rev-vdW-DF2": {"apart": {"CH2C*": "C to 2 Si and 1 Ti; C to 1 Ti", "CHC*": "C to 2 Si and 1 Ti; C to 1 Si and 1 Ti", "H*": "H to 2 Ti"}, "along_the_path": {"before": {"eV_against_the_top_on_the_structures_mesh": -0.51, "parting_C2–H3_Å": 1.15, "bonded": "C to 1 Si and 2 Ti; C to 2 Ti; H to 1 Ti"}, "top": {"eV_against_the_top_on_the_structures_mesh": 0.0, "parting_C2–H3_Å": 1.72, "bonded": "C to 1 Si and 2 Ti; C to 2 Ti; H to 1 Si and 1 Ti"}, "after": {"eV_against_the_top_on_the_structures_mesh": -0.45, "parting_C2–H3_Å": 2.64, "bonded": "C to 1 Si and 2 Ti (×2); H to 1 Si and 1 Ti"}}, "at_the_top": {"bonds_to_the_slab_Å": {"C1–Si(s)": [1.77], "C1–Ti(s)": [2.27, 2.27], "C2–Ti(s)": [2.25, 2.45], "H3–Ti(s)": [1.8], "H3–Si(s)": [1.83]}, "own_bonds_Å": {"C1–C2": 1.31, "C2–H4": 1.09}, "bader_charge_e": -1.75, "bader_charges_e": {"C1": -1.2, "C2": -0.35, "H3": -0.32, "H4": 0.11}, "work_function_eV": {"clean": 4.38, "with_it": 4.32}, "d_band_centre_of_the_bonded_atoms_when_clean_eV": 1.09, "largest_move_of_a_slab_atom_Å": 0.18, "wavenumbers_cm-1": "665i 181 275 340 443 523 622 694 923 1462 1562 3144", "structure_Å": "C1 0.00 0.00 1.11; C2 -1.23 -0.31 1.47; H3 -2.66 0.40 0.85; H4 -1.73 -0.83 2.28; Ti(s) -0.47 -1.47 -0.56; Ti(s) -1.42 1.35 -0.04; Si(s) 1.27 0.44 -0.04; Si(s) -3.01 -0.51 -0.70"}}, "run_times": ["a search for a fragment's poses with the learned potential PET-MAD (76 atoms): 124 s on 16 vCPUs (AMD EPYC).", "a search for a step's saddles with the learned potential PET-MAD (76 atoms): 479 s on 16 vCPUs (AMD EPYC).", "rev-vdW-DF2 search for a saddle and its ends in our DFT code, with the learned potential PET-MAD choosing the steps, 2 runs (76 atoms): 415 to 2,066 s each on 16 vCPUs (AMD EPYC, Intel Xeon).", "rev-vdW-DF2 relaxation of a slab in our DFT code (72 atoms): 31 s on 16 vCPUs (AMD EPYC).", "rev-vdW-DF2 single point on a slab in our DFT code, with a search for lower electronic states, 3 runs (72 to 76 atoms): 17 to 269 s each on 16 vCPUs (AMD EPYC, Intel Xeon).", "r²SCAN+rVV10 single point on a slab in our DFT code, with a search for lower electronic states, 2 runs (72 to 76 atoms): 97 to 142 s each on 16 vCPUs (AMD EPYC, Intel Xeon).", "optB88-vdW single point on a slab in our DFT code, with a search for lower electronic states, 2 runs (72 to 76 atoms): 41 to 130 s each on 16 vCPUs (AMD EPYC, Intel Xeon).", "RPBE single point on a slab in our DFT code, with a search for lower electronic states, 2 runs (72 to 76 atoms): 37 to 38 s each on 16 vCPUs (AMD EPYC, Intel Xeon).", "searches for saddles and their ends with a learned potential, and not DFT (76 atoms): 21 s on one shared H100.", "rev-vdW-DF2 force constants of an adsorbate by finite differences in our DFT code (76 atoms): 458 s on 16 vCPUs (AMD EPYC)."]}